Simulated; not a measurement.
{"material": "amorphous Ge₈Se₇₂Te₂₀", "nominal_atomic_percent": {"Ge": 8.0, "Se": 72.0, "Te": 20.0}, "how_its_cells_were_made": "A learned potential (a NEP) cooled 6 melts of about 100 atoms (starting temperature 1200 K) at 0.7 K/ps, under 0.3 GPa, and another, PET-MAD, annealed them. VASP, in r²SCAN+rVV10 without spin, then relaxed each glass's atoms and volume at 0 K. The melts were cooled under a load, which was chosen to bring six trial glasses near their measured densities. So fast a quench leaves more disorder than a real glass has, and the composition may really crystallise or unmix.", "cell": "Number 3 of 6. One cell's values scatter about the glass's.", "atoms_in_the_cell": {"Ge": 8, "Se": 72, "Te": 20}, "structure": {"method": "A learned potential's quench, last relaxed in r²SCAN+rVV10 by our DFT code.", "cubic_cell_side_angstrom": 14.596, "positions_angstrom": {"Ge": [[5.85, 1.09, 10.65], [12.23, 10.19, 13.86], [5.88, 14.29, 4.69], [9.91, 11.59, 0.84], [5.54, 9.55, 9.87], [8.7, 6.18, 7.05], [2.57, 8.31, 8.61], [0.98, 3.59, 0.1]], "Se": [[6.9, 2.93, 9.7], [11.35, 9.54, 6.97], [11.5, 5.26, 12.04], [3.5, 9.39, 3.19], [11.96, 0.81, 10.78], [5.05, 6.6, 12.68], [2.93, 7.18, 3.55], [5.87, 11.9, 4.61], [4.1, 4.65, 11.74], [4.19, 0.21, 3.01], [7.12, 2.22, 1.67], [13.75, 2.59, 6.19], [0.45, 9.25, 8.21], [2.13, 5.95, 8.66], [8.6, 7.35, 1.31], [3.82, 2.35, 6.46], [1.07, 4.94, 5.26], [10.94, 10.1, 4.7], [1.53, 0.21, 0.4], [10.52, 7.22, 10.99], [14.24, 14.14, 13.82], [9.82, 4.85, 8.68], [12.22, 11.24, 1.41], [9.89, 2.01, 10.76], [3.34, 9.15, 10.7], [0.42, 4.6, 11.32], [14.55, 11.79, 4.48], [6.96, 13.76, 9.75], [10.6, 0.17, 13.84], [9.79, 12.17, 4.92], [14.58, 13.96, 3.43], [9.96, 3.56, 12.49], [4.12, 8.93, 6.87], [12.41, 11.48, 7.71], [13.72, 10.92, 12.13], [9.94, 6.25, 5.03], [7.37, 6.58, 12.37], [5.48, 6.26, 5.33], [7.32, 10.24, 11.21], [8.24, 5.57, 14.39], [11.9, 5.12, 1.27], [4.13, 4.88, 9.39], [14.0, 6.38, 6.07], [8.23, 10.66, 2.29], [0.35, 2.42, 8.17], [1.18, 13.93, 7.34], [12.25, 0.67, 6.32], [8.39, 8.31, 8.13], [14.51, 8.14, 2.63], [0.16, 2.77, 2.21], [14.15, 4.72, 3.34], [2.68, 2.06, 14.02], [10.13, 2.85, 7.46], [5.0, 10.85, 7.92], [13.89, 3.31, 13.03], [9.27, 13.86, 0.97], [10.98, 13.24, 10.86], [3.67, 12.47, 2.41], [6.64, 5.03, 6.96], [12.44, 7.8, 9.8], [4.95, 0.28, 6.87], [6.49, 7.45, 9.31], [1.01, 13.2, 9.56], [12.7, 7.86, 13.96], [1.56, 5.87, 0.04], [3.16, 13.43, 10.41], [5.91, 0.73, 13.04], [12.54, 0.93, 0.3], [3.3, 11.34, 13.38], [9.94, 10.53, 13.32], [3.52, 1.18, 10.09], [8.03, 0.59, 4.63]], "Te": [[7.71, 11.53, 6.33], [11.37, 7.52, 1.7], [7.69, 1.62, 7.36], [2.45, 9.07, 14.09], [9.93, 3.71, 4.55], [2.08, 12.08, 5.82], [3.71, 5.67, 1.58], [13.32, 3.91, 9.58], [5.23, 12.05, 0.36], [6.81, 9.54, 0.51], [12.24, 0.2, 3.83], [0.41, 8.71, 5.65], [9.61, 3.57, 1.77], [10.37, 12.87, 8.43], [6.18, 4.58, 3.47], [14.24, 8.49, 11.56], [7.07, 12.63, 12.1], [6.29, 3.13, 14.05], [1.17, 10.1, 1.89], [3.94, 2.95, 4.01]]}}, "density": {"method": "The volume that VASP's r²SCAN+rVV10 gave after the learned potential's quench.", "known_error": "It was about 4% under the measured density in 32 chalcogenide glasses and films.", "g_per_cm3": 4.71}, "thermal_conductivity": {"method": "Calculated by the harmonic theory of Allen and Feldman, in r²SCAN+rVV10 without spin, by our plane-wave PAW DFT code. That relaxed the cell's atoms again at its volume, to 0.003 eV/Å, and found its force constants by perturbation theory, at 300 eV and Γ. They were interpolated to 4×4×4 wavevectors, with the long-ranged forces of the Born charges. A mode's diffusivity sums its couplings to the others by the heat flux, and we gave that sum's delta function a Gaussian's standard deviation of 0.33 meV, which is four spacings of the lower half of the modes. The modes have Bose–Einstein statistics, and the structure is frozen at every temperature. Anharmonicity, the long free paths of sound waves, any electrons' heat and a film's interfaces are left out.", "known_error": "It usually reads low, and it failed its check on changes. For about 35 chalcogenide glasses and films at room temperature, it gave a median of about 0.75 of the measured value, and 0.6 to 1.15 for eight in ten. Most bulk selenides read about 0.7, as did Ge₂Sb₂Te₅, the best-measured film, while one laboratory's films and two Te-rich glasses mostly read high. It followed the changes among bulk Ge–Ga–Se glasses, but among like tellurides it did worse than assuming none. Other temperatures are unchecked, and many such glasses soften or crystallise below 600 K.", "at_300_k_w_per_m_k": 0.137, "along_x_y_and_z_at_300_k_w_per_m_k": [0.111, 0.145, 0.155], "by_temperature_w_per_m_k": {"100 K": 0.128, "150 K": 0.133, "200 K": 0.135, "250 K": 0.137, "300 K": 0.137, "400 K": 0.138, "500 K": 0.138, "600 K": 0.138}}, "dielectric_response": {"method": "Perturbation theory in r²SCAN+rVV10 by our DFT code, on one shifted k-point, with the ions' part from the harmonic modes at Γ. One soft mode can dominate that part in a cell.", "known_error": "These weren't checked against measurements, and defect levels in a quenched cell's gap can inflate them. In 99 chalcogenide cells the electronic constant was a median 6% above that of a method in VASP, and the static one 9%. In this cell, the program warned that the k-points may be too few for this response.", "electronic_dielectric_constant": 10.4, "static_dielectric_constant": 18.3, "mean_born_charges_e": {"Ge": 2.46, "Se": -0.52, "Te": 0.91}}, "run_times": ["r²SCAN+rVV10 relaxation, perturbation theory with a field and Allen–Feldman sums in our DFT code (100 atoms): 1,503 s on 16 vCPUs (AMD EPYC)."]}